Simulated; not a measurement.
{"formula": "Ca3Mn2W2O12", "space_group": "P1", "property": "magnetic ordering temperature, exchange couplings and magnons", "method": {"name": "r²SCAN+U (U = 1.7 eV on Mn and 3 eV on W) fit to collinear orders' energies, with a classical Monte Carlo", "program": "The DFT code and UppASD 6.0.2", "known_error": "On oxides and fluorides with a U it was mostly too low, and came within a quarter of the measured ordering temperature for 7 of 9 in our first test but only 1 of 11 in a second, where it gave 0.1 to 2 times the measured one, and it was far too high for a ferromagnetic iodide."}, "notes": ["These values belong to the calculated collinear order, which may well not be the real one, and another order would have others.", "The couplings are from the energies of collinear orders, with the relaxed crystal held. 27 runs were made, in cells of up to 38 atoms. The k-meshes have 18 to 36 points.", "The Curie–Weiss temperature is much rougher than an ordering temperature, and can have the wrong sign where couplings compete.", "A coupling's neighbours are the number of such pairs that an atom of its first site has, on average.", "With the same couplings, quantum spins S would have mean-field and Curie–Weiss temperatures (S + 1)/S times as large as these classical ones.", "With a U the couplings and magnons may still be too strong. Classical spins order too low, which can hide that in the temperature.", "An element's sites are numbered as they come in the structure.", "The values leave out spin–orbit coupling.", "The remaining notes are on the crystal's structure and ground state.", "In our tests on oxides, the gap in r²SCAN with a U missed measured ones by 0.5 eV on average, and was about as often too wide as too narrow.", "r²SCAN+U can choose the wrong magnetic order, or give one to a crystal that really has none."], "caution": "Some of these results are doubtful; see the notes after them.", "values": {"neel_temperature_K": 22, "mean_field_temperature_K": 35, "curie_weiss_temperature_K": -37, "model_keeps_the_order": null, "magnon_bandwidth_meV": null, "mean_spins_with_what_they_induce_μB": {"Mn1": 4.0, "Mn2": 4.0}, "chief_couplings": [{"pair": "Mn1–Mn2", "distance_Å": 5.25, "neighbours": 1, "spins": "parallel", "J_meV": -0.4}, {"pair": "Mn1–Mn2", "distance_Å": 5.29, "neighbours": 1, "spins": "opposed", "J_meV": -0.6}, {"pair": "Mn1–Mn2", "distance_Å": 5.33, "neighbours": 1, "spins": "opposed", "J_meV": -1.76}, {"pair": "Mn1–Mn2", "distance_Å": 5.33, "neighbours": 1, "spins": "parallel", "J_meV": -0.61}, {"pair": "Mn1–Mn2", "distance_Å": 5.39, "neighbours": 1, "spins": "parallel", "J_meV": -0.31}, {"pair": "Mn1–Mn2", "distance_Å": 5.51, "neighbours": 1, "spins": "parallel", "J_meV": -0.53}, {"pair": "Mn1–Mn2", "distance_Å": 5.56, "neighbours": 1, "spins": "opposed", "J_meV": -1.03}, {"pair": "Mn1–Mn2", "distance_Å": 5.56, "neighbours": 1, "spins": "opposed", "J_meV": -0.6}, {"pair": "Mn1–Mn1", "distance_Å": 5.44, "neighbours": 2, "spins": "parallel", "J_meV": -0.32}, {"pair": "Mn1–Mn1", "distance_Å": 5.55, "neighbours": 2, "spins": "opposed", "J_meV": -2.23}, {"pair": "Mn1–Mn1", "distance_Å": 7.47, "neighbours": 2, "spins": "opposed", "J_meV": -1.08}, {"pair": "Mn1–Mn1", "distance_Å": 7.51, "neighbours": 2, "spins": "parallel", "J_meV": 1.09}, {"pair": "Mn2–Mn2", "distance_Å": 5.44, "neighbours": 2, "spins": "parallel", "J_meV": -0.99}, {"pair": "Mn2–Mn2", "distance_Å": 5.55, "neighbours": 2, "spins": "opposed", "J_meV": -0.73}, {"pair": "Mn2–Mn2", "distance_Å": 7.47, "neighbours": 2, "spins": "opposed", "J_meV": -0.62}, {"pair": "Mn2–Mn2", "distance_Å": 7.51, "neighbours": 2, "spins": "parallel", "J_meV": 1.06}]}, "structure": {"cell": {"a": 5.436, "b": 5.552, "c": 7.507, "alpha": 89.34, "beta": 89.68, "gamma": 85.73}, "sites": [["Ca", "1a", 0, 0, 0], ["Ca", "1a", 0.0018, 0.0974, 0.4964], ["Ca", "1a", 0.5217, 0.4954, 0.0015], ["Mn", "1a", 0.0091, 0.5462, 0.2476], ["Mn", "1a", 0.5012, 0.0355, 0.7529], ["W", "1a", 0.0083, 0.549, 0.7375], ["W", "1a", 0.5019, 0.0348, 0.2619], ["O", "1a", 0.0946, 0.5654, 0.0016], ["O", "1a", 0.1717, 0.836, 0.7177], ["O", "1a", 0.2196, 0.8625, 0.2813], ["O", "1a", 0.2858, 0.3212, 0.2893], ["O", "1a", 0.2848, 0.3298, 0.7121], ["O", "1a", 0.4244, 0.0702, 0.9995], ["O", "1a", 0.5845, 0.0178, 0.5021], ["O", "1a", 0.7163, 0.7608, 0.8071], ["O", "1a", 0.7171, 0.76, 0.1983], ["O", "1a", 0.7722, 0.2332, 0.211], ["O", "1a", 0.8126, 0.2851, 0.798], ["O", "1a", 0.9314, 0.5361, 0.4991]], "relaxed_in": "r²SCAN+U (U = 1.7 eV on Mn and 3 eV on W)", "starting_structure": "a calculated one from the Materials Project"}, "ground_state": {"method": "r²SCAN+U", "program": "dft", "energy_above_hull_meV_per_atom": 81, "magnetic_order": "antiferromagnetic"}, "notes_on_the_results": {"notes": ["Some of its fitted couplings may be false, so none of these values can be relied on.", "They are fitted to E = −Σ J e·e over pairs of unit vectors, so a positive J favours parallel spins. There are 16 couplings, out to 7.5 Å, which take in those of longer bonds. The fit misses the energies by 0.05 meV per spin, where those energies span 8.7 meV per spin.", "All of one atom's couplings add up to: Mn1 +10.3, Mn2 +4.98 meV. In such a sum each counts as positive where it favours this order. In the model, parallel spins lie 8.6 meV per spin above this order, with the structure held.", "Cooled in UppASD, the model ends in a spiral or canted state, 0.01 meV per spin below this order. That gain is 0.4% of the cooled state's energy. In that state the Mn1–Mn2 pairs at 5.33 Å that are opposed in this order have a mean cosine of −0.86, and the Mn1–Mn2 pairs at 5.51 Å that are parallel in this order have a mean cosine of +0.55. The gain is under twice what the fit misses its own energies by, so it doesn't show which state is really lower.", "In a classical Monte Carlo (UppASD) the cooled state orders at 22 K, against 35 K in mean field. That state isn't the collinear order that was calculated, but is nearly level with it and has no net moment either, so its temperatures are taken for the crystal's.", "The fit has strong couplings of opposite signs at about 7.5 Å. They may stand in for a longer bond that it lacks, in which case its ordering temperature and magnons may be far off.", "The remaining notes are on the crystal's structure and ground state.", "In rougher runs, whose k-points may differ, another magnetic order lies only 1.9 meV per Mn above the one that is given, and has a gap in r²SCAN+U that is about 0.6 eV narrower."]}, "run_times": {"this_property": ["r²SCAN+U single point, 27 runs (spin-polarised): from 13 s (19 atoms, 36 k-points) to 43 s (38 atoms, 3×3×3 k-mesh) on 16 vCPUs (AMD EPYC), summing to 15 min.", "UppASD, classical Heisenberg Monte Carlo temperature scan with the model's ground state (4 spins and 32 couplings per cell, supercells of some thousands of spins): 2.9 min on 16 vCPUs (AMD EPYC).", "Together these used 4.7 vCPU-hours."]}}